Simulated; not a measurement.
{"formula": "ScPt2In7", "space_group": "I4/mmm", "property": "orbital make-up of the electronic states", "method": {"name": "r²SCAN, with Löwdin's projections of the states", "program": "our DFT code", "known_error": "In our tests on 61 crystals, our DFT code and VASP agreed within 0.05 eV on a centre and 1 point on a share nine times in ten, but another choice of orbitals often changes a share by 10 to 60% of itself, and typically moves a centre by 0.1 eV, or by 0.3 for an early metal's d and 0.7 for a metal's p."}, "notes": ["Our DFT code projects the states on free atoms' orbitals, made orthogonal by Löwdin's method, and our own script averages over energy, so counts and shares are approximate.", "A shell's centre is the mean energy of the middle 80% of its filled states, over all its element's atoms, and its marks are the means around their 10% and 90% points. Its count includes its share of the bonds, so a formally empty shell has one too.", "Energies are from the Fermi level, and states are counted down to −12 eV, or −17 for Sc 3d, In 5s and In 5p. A shell may have gaps between its marks, so its centre is a mean and needn't be a level. Weight in a distant band can pull a mark far out, and the centre too.", "Densities of states are of both spins, and are converged to about 5%, except beside narrow peaks and in dips. Those at the Fermi level are averaged over about 0.1 eV, so beside a steep edge they take in its tail.", "The rest of the states lies in shells that aren't named, such as most elements' outer s, or in no orbital, as between the atoms. Most metals' empty p shells aren't projected on, so their neighbours' counts and shares take in part of that weight.", "The d shell of Sc is wide enough to take in part of the neighbours' states, so its weight in the filled states and at the Fermi level can be too high.", "These states are calculated without spin–orbit coupling, which would split In 5p and Pt 5d."], "values": {"filled_shells": {"Sc 3d": {"electrons_per_atom": 2.0, "centre_eV": -1.77, "lower_mark_eV": -5.4, "upper_mark_eV": -0.3}, "Pt 5d": {"electrons_per_atom": 9.0, "centre_eV": -3.66, "lower_mark_eV": -5.1, "upper_mark_eV": -2.2}, "In 5s": {"electrons_per_atom": 1.1, "centre_eV": -5.95, "lower_mark_eV": -9.0, "upper_mark_eV": -1.8}, "In 5p": {"electrons_per_atom": 2.0, "centre_eV": -3.61, "lower_mark_eV": -7.8, "upper_mark_eV": -0.7}}, "states_at_the_fermi_level_per_eV_per_atom": 0.29, "mean_states_per_eV_per_atom_in_ranges_from_the_fermi_level": {"−1.5 to 0 eV": 0.41, "−0.3 to 0 eV": 0.33, "0 to 0.3 eV": 0.24, "0 to 1.5 eV": 0.39}, "shares_at_the_fermi_level_percent": {"In 5p": 51, "Sc 3d": 20, "In 5s": 14, "Pt 5d": 10, "the rest": 5}, "states_at_the_fermi_level_per_eV_per_atom_of_its_element": {"Sc 3d": 0.6, "Pt 5d": 0.14, "In 5s": 0.06, "In 5p": 0.21}}, "structure": {"cell": {"a": 4.551, "c": 21.379}, "sites": [["Sc", "2a", 0, 0, 0], ["Pt", "4e", 0, 0, 0.1729], ["In", "2b", 0, 0, 0.5], ["In", "4d", 0, 0.5, 0.25], ["In", "8g", 0, 0.5, 0.1026]], "relaxed_in": "r²SCAN", "starting_structure": "a calculated one, made by putting other elements into a structure from the Materials Project or the Crystallography Open Database and relaxing it with the learned potential PET-OMat"}, "ground_state": {"method": "r²SCAN", "program": "our DFT code", "energy_above_hull_meV_per_atom": 0, "magnetic_order": "none"}, "notes_on_the_results": {"notes": ["Within 1.5 eV of the Fermi level the density of states, per eV and atom and averaged over about 0.1 eV, is highest (0.68) at the upper end of that range. Within 1.5 eV of the Fermi level it is lowest (0.24) at +0.15 eV."]}, "run_times": {"this_property": ["Our DFT code, r²SCAN single point with density of states (10 atoms, 8×8×8 k-mesh, 15×15×15 k-mesh for the density of states): 39 s on 16 vCPUs (AMD EPYC)."]}}